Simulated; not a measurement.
{"formula": "CeCu2P2", "space_group": "P-3m1", "property": "band gap", "method": {"name": "HSE06, without phonons or spin–orbit coupling, but for the values that name the coupling", "program": "dft", "known_error": "In our three tests on gaps that end in an empty f level, HSE06 without spin–orbit coupling lay 0 to 1.1 eV above the measured optical gap."}, "notes": ["HSE06's band edges were sought on its k-mesh, at points where the ground state's bands lie at or near their edges, and where its own levels pointed to a narrower gap. So a place that symmetry doesn't fix is usually taken from those bands, and is only rough.", "Coordinates of k are in the reciprocal axes of the conventional cell.", "The remaining notes are on the crystal's structure and ground state.", "r²SCAN leaves the 4f electron of trivalent Ce at the Fermi level, which can make an insulator a metal. A partly filled 4f shell has several states in r²SCAN, and a calculation can end in one that is up to 0.1 eV per atom above the lowest."], "caution": "The crystal's structure or ground state is in some doubt; see the notes after the results.", "structure": {"cell": {"a": 3.945, "c": 6.438}, "sites": [["Ce", "1a", 0, 0, 0], ["Cu", "2d", "1/3", "2/3", 0.3688], ["P", "2d", "1/3", "2/3", 0.7355]], "relaxed_in": "r²SCAN", "starting_structure": "a calculated one from the Alexandria database"}, "values": {"band_gap_eV": 0.93, "gap_type": "indirect", "valence_top_at": "Γ", "conduction_bottom_at": "near k = (0.25, 0, 0.4)", "least_direct_gap_eV": 1.16, "least_direct_gap_at": "near k = (0.17, 0, 0.23)", "band_gap_with_spin_orbit_eV": 0.85}, "ground_state": {"method": "r²SCAN", "program": "dft", "energy_above_hull_meV_per_atom": 13, "band_gap_eV": 0.36, "magnetic_order": "none"}, "notes_on_the_results": {"notes": ["The gap with spin–orbit coupling is HSE06's, less the 0.08 eV that the coupling takes from the gap in r²SCAN on this structure.", "The remaining notes are on the crystal's structure and ground state.", "The crystal lies 13 meV per atom above another structure of this formula, one from our own calculations in space group Pnma.", "Its Ce comes out tetravalent, with no moment, which is doubtful in a compound without N, O, F or Cl: in our tests Ce was trivalent in all 30 such compounds that had a gap and a measured structure, though most of their formulas ask for that. So the real crystal, if it exists, may have moments on Ce, and then a narrower gap or none, whatever the method's usual error."]}, "run_times": {"this_property": ["HSE06 single point with band energies (5 atoms, 240 k-points, bands at 6 k-points): 54 s on 16 vCPUs (AMD EPYC).", "r²SCAN+SOC single point with band energies (5 atoms, 240 k-points, with a search for the band edges over many further k-points): 9 s on 16 vCPUs (AMD EPYC).", "Together these used 17 vCPU-minutes.", "Of these, the runs added for a study of the band edges with spin–orbit coupling (methods run: r²SCAN+SOC) used 2.4 vCPU-minutes.", "A calculation may also rest on runs that weren't added for it."]}}